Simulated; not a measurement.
{"formula": "SnGeTe2", "space_group": "Pm", "property": "vacancy", "of": {"defect": "Te vacancy", "charge": 0}, "method": {"name": "r²SCAN+rVV10 supercell, relaxed in a fixed cell", "program": "dft", "known_error": "In 25 pure metals the vacancy's energy was 0.3 eV from the measured one on average and up to 1.1 eV off, and five vacancies other than O's in compounds with a gap were 0.2 to 1.1 eV too low; no alloy or metallic compound was checked, and of magnetic compounds only two oxides, whose O vacancies were 0.3 and 0.9 eV too high."}, "notes": ["Only the neutral defect was calculated, though in a crystal with a gap a charged one may cost less.", "An element's sites are numbered in the order in which the structure lists them.", "The values leave out spin–orbit coupling.", "The remaining notes are on the crystal's structure and ground state.", "With spin–orbit coupling a gap in r²SCAN+rVV10 is usually too narrow, so it needn't be nearer the real one than the gap without."], "caution": "The crystal's structure or ground state is in some doubt; see the notes after the results.", "values": {"formation_energy_with_its_atom_put_in_its_element_eV": null, "element_as": null, "change_of_net_moment_muB": null}, "structure": {"cell": {"a": 4.478, "b": 4.32, "c": 6.234, "beta": 92.43}, "sites": [["Sn", "1a", 0, 0, 0], ["Ge", "1b", 0.4589, 0.5, 0.5198], ["Te", "1a", 0.0429, 0, 0.4858], ["Te", "1b", 0.5253, 0.5, 0.9706]], "relaxed_in": "r²SCAN+rVV10", "starting_structure": "an ordered model of a disordered alloy, made by putting other elements into a structure from the Materials Project or the Crystallography Open Database and relaxing it with the learned potential PET-OMat"}, "ground_state": {"method": "r²SCAN+rVV10", "program": "dft", "energy_above_hull_meV_per_atom": 34, "magnetic_order": "none"}, "notes_on_the_results": {"notes": ["Its energy isn't settled. The electrons or holes that it frees crowd the bands of so small a supercell, which can make its energy far too high. In a supercell of 64 atoms that repeats every 12.5 Å, the calculation gave 1.07 eV for the vacancy on Te2, against trigonal Te (space group P3_121). That is after 1.06 eV was taken off, by an estimate, for electrons or holes that crowd the bands. A lone vacancy's energy in this crystal may be very different, so nothing here counts as a value. A learned potential (PET-OMat) gave DFT its first guess.", "The remaining notes are on the crystal's structure and ground state.", "In r²SCAN+rVV10, a gap as narrow as this crystal's is often half the real one, or less."]}, "run_times": {"this_property": ["The learned potential PET-OMat, relaxations of a supercell with a vacancy (63 atoms, 2 defect positions): 82 s on 16 vCPUs (AMD EPYC).", "r²SCAN+rVV10 relaxation in a fixed cell, 7 runs (9 k-points): from 76 s (64 atoms, 6 steps) to 3.7 min (63 atoms, 15 steps) on 16 vCPUs (AMD EPYC), summing to 16 min.", "r²SCAN+rVV10 single point, 16 runs (63 atoms): from 33 s (9 k-points) to 2.6 min (9 k-points, spin-polarised) on 16 vCPUs (AMD EPYC), summing to 25 min.", "r²SCAN+rVV10 single point, 2 runs (4 atoms): 9 s (144 k-points) and 16 s (384 k-points) on 4 vCPUs (AMD EPYC).", "Together these used 11 vCPU-hours.", "Its runs, timed or not, include those on the perfect crystal, but not any shared ones behind its element's energy."]}}